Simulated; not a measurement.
{"formula": "Y3Fe8Al", "space_group": "R3m", "property": "altermagnetism and spin splitting", "method": {"name": "r²SCAN", "program": "dft", "known_error": "Its classing of a given order agreed with a second analysis for all 137 antiferromagnets in our tests, so it is as sure as the calculated order and structure."}, "notes": ["In the calculated order, spins are parallel out to 2.56 Å, and opposed in all of the Fe1–Fe3 pairs at 2.60 Å and in none of the Fe3–Fe3 pairs at 2.60 Å. An element's sites are numbered as they come in the structure. The real crystal's pattern can be another.", "The remaining notes are on the crystal's structure and ground state.", "r²SCAN puts the magnetic metals Cr, Fe and Co too low in energy beside many of their compounds, so one that has been made can seem unstable, most of all where that element is among its competing phases.", "r²SCAN can give a metal moments that are too large, or that the real one lacks, and can choose the wrong order."], "structure": {"cell": {"a": 5.125, "c": 25.084}, "sites": [["Y", "3a", 0, 0, 0], ["Y", "3a", 0, 0, 0.1271], ["Y", "3a", 0, 0, 0.5066], ["Fe", "3a", 0, 0, 0.3173], ["Fe", "3a", 0, 0, 0.8153], ["Fe", "9b", 0.1641, 0.8359, 0.8994], ["Fe", "9b", 0.1688, 0.8312, 0.3953], ["Al", "3a", 0, 0, 0.6296]], "relaxed_in": "r²SCAN", "starting_structure": "a calculated one from the Alexandria database"}, "values": {"is_altermagnet": false, "largest_spin_moment_within_a_sphere_μB": 2.69}, "ground_state": {"method": "r²SCAN", "program": "dft", "energy_above_hull_meV_per_atom": 96, "magnetic_order": "antiferromagnetic"}, "notes_on_the_results": {"notes": ["It isn't an altermagnet, since a translation takes one spin's atoms to the other's, which makes the two spins' bands the same at every k-point. None of the orders that were searched is one."]}}